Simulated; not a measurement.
{"formula": "PbOs(PO4)2", "space_group": "C2/m", "property": "relaxed structure and formation energy", "method": {"name": "r²SCAN", "program": "dft", "known_error": "On oxides and halides in our tests, it missed measured formation enthalpies by 0.07 eV per atom and volumes by 1% on average. Its competing phases and elements may have used any of our builds. Put on one zero, their energies agreed within 0.13 meV per atom in nine of ten, but about one magnetic run in fifty ended in another state."}, "notes": ["A learned potential took the relaxation's first steps, and DFT finished it. No distortion of lower symmetry was looked for, except any that an order of spins or orbitals brings, so the crystal may be unstable against one.", "The values with spin–orbit coupling rest on a further run, with no atom moved and the spins started along c. All the others leave it out. In our tests on four compounds of Pb, formation energies lay 0.12 eV per atom below measured enthalpies on average without the coupling, and 0.03 below with it.", "The hull is built from a list of measured and predicted phases of these elements, in the same method. Most of those were relaxed by a learned potential and then loosely by DFT, which in a few left the potential's cell as it was.", "In our tests the cohesive energies of 22 transition metals missed by 0.4 eV per atom on average, and a compound carries its elements' errors in proportion.", "Without spin–orbit coupling, which lowers free atoms of Tl, Pb, Bi and Po, the cohesive energy is too high.", "A label such as O1 counts that element's sites, in the structure's order.", "Through its 6 O, Pb shares edges with 2 Os, and corners with 6 P. Through its 6 O, Os shares edges with 2 Pb, and corners with 6 P. Through its 4 O, P shares corners with 3 Pb and 3 Os.", "The formation energy is relative to fcc Pb, hcp Os, black P (measured enthalpies usually start from red P or else from white P, which lies higher) and O₂ molecules.", "Our list of phases has no other structure of this formula, so none was compared.", "Its gap is called direct or indirect in the zone of the magnetic cell, which is twice as large as the crystal's primitive cell and folds its bands.", "The magnetic orders were compared without spin–orbit coupling, which is strong on Os, and can change which is lowest.", "r²SCAN can choose the wrong magnetic order, or give one to a crystal that really has none."], "caution": "Some of these results are doubtful; see the notes after them.", "structure": {"cell": {"a": 8.039, "b": 5.218, "c": 7.553, "beta": 93.85}, "sites": [["Pb", "2a", 0, 0, 0], ["Os", "2c", 0, 0, 0.5], ["P", "4i", 0.3677, 0, 0.7128], ["O", "4i", 0.2408, 0, 0.5511], ["O", "4i", 0.3022, 0, 0.895], ["O", "8j", 0.0217, 0.2561, 0.303]], "relaxed_in": "r²SCAN", "before_relaxation": {"source": "a calculated one from the Alexandria database", "space_group": "C2/m", "cell": {"a": 8.185, "b": 5.252, "c": 7.655, "beta": 93.02}, "sites": [["Pb", "2a", 0, 0, 0], ["Os", "2c", 0, 0, 0.5], ["P", "4i", 0.3632, 0, 0.7135], ["O", "4i", 0.2376, 0, 0.5549], ["O", "4i", 0.2995, 0, 0.8962], ["O", "8j", 0.0269, 0.2553, 0.3035]]}}, "values": {"formation_energy_eV_per_atom": -1.889, "energy_above_hull_meV_per_atom": 17, "cohesive_energy_eV_per_atom": 5.26, "band_gap_eV": 0.6, "gap_is_direct": false, "least_direct_gap_eV": 0.72, "density_g_per_cm3": 6.17, "volume_Å3_per_atom": 13.17, "magnetic_order": "antiferromagnetic", "kind_of_order_is_decided_in_this_method": true, "net_moment_μB_per_formula_unit": 0.0, "formation_energy_with_spin_orbit_eV_per_atom": -1.862, "band_gap_with_spin_orbit_eV": 0.51, "dimensions_of_bonding": 3, "is_polar": false, "nearest_neighbours_Å": {"P–O": 1.51, "Os–O": 1.95, "Pb–O": 2.61}, "neighbours": {"Pb": "6 O (2 at 2.61 and 4 at 2.65 Å) [4 more O at 3.13 Å]", "Os": "6 O (2 at 1.95 and 4 at 2.02 Å) [OsO₆ octahedron, angles 83 to 97°]", "P": "4 O (1 at 1.51, 1 at 1.54 and 2 at 1.56 Å)", "O1": "1 P at 1.54 Å and 1 Os at 1.95 Å (P–O–Os 139°)", "O2": "1 P at 1.51 Å and 1 Pb at 2.61 Å (P–O–Pb 132°)", "O3": "1 P at 1.56 Å, 1 Os at 2.02 Å (P–O–Os 132°) and 1 Pb at 2.65 Å"}, "shortest_distances_of_other_pairs_Å": {"Pb–Os": 3.78}, "lowest_mixture_of_other_formulas": [{"formula": "OsPO5", "space_group": "C2/c", "share_of_atoms": 0.467, "formation_energy_eV_per_atom": -1.697, "structure_is_by_analogy": true}, {"formula": "Pb3P4O13", "space_group": "P-1", "share_of_atoms": 0.333, "formation_energy_eV_per_atom": -2.163, "structure_is_from": "the Materials Project"}, {"formula": "Pb2P2O7", "space_group": "P-1", "share_of_atoms": 0.183, "formation_energy_eV_per_atom": -2.141, "structure_is_from": "the Materials Project"}, {"formula": "Os", "share_of_atoms": 0.017}], "energy_above_that_mixture_meV_per_atom": 17}, "notes_on_the_results": {"notes": ["Spin–orbit coupling changes the gap by at most a third, and on average narrows the direct gaps by under a third of the least one, so the bands are taken not to be inverted by it.", "Without a U, the gap in r²SCAN of a compound with moments on an open d shell can be several times too narrow."]}, "run_times": {"relaxation_and_ground_state": ["The learned potential PET-MAD, first guess at the structure, which DFT may not use (12 atoms): 11 s on 4 vCPUs (Intel Xeon).", "r²SCAN single point, 8 runs (12 atoms): from 8 s (84 k-points, light settings) to 24 s (128 k-points, spin-polarised, light settings) on 4 vCPUs (Intel Xeon), summing to 2.2 min.", "r²SCAN single point, 6 runs (spin-polarised): from 4 s (24 atoms, 48 k-points, light settings) to 13 s (24 atoms, 54 k-points, light settings) on 16 vCPUs, summing to 49 s.", "r²SCAN relaxation, 3 runs (spin-polarised): from 10 s (12 atoms, 128 k-points, 9 steps) to 20 s (24 atoms, 128 k-points, 6 steps) on 16 vCPUs, summing to 50 s.", "r²SCAN single point with band energies, 3 runs (24 atoms, spin-polarised): from 7 s (48 k-points, bands at 13 k-points) to 86 s (128 k-points, bands at 214 k-points) on 16 vCPUs, summing to 1.8 min.", "r²SCAN+SOC single point with band energies, 2 runs (24 atoms, 48 k-points): 81 s (with a search for the band edges over many further k-points) and 83 s (bands at 13 k-points) on 16 vCPUs (Intel Xeon).", "Together these used 1.8 vCPU-hours."]}}